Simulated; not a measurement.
{"formula": "C13H21NO2S2", "space_group": "P2_1", "property": "refractive index and optical absorption", "method": {"name": "r²SCAN+rVV10 by independent particles, moved to HSE06's gap, without excitons, local fields, phonons or spin–orbit coupling", "program": "dft", "known_error": "In our tests on three crystals of molecules or rare-gas atoms the refractive index was 6 to 9% too high, partly because their relaxed cells are denser than the measured ones."}, "notes": ["Local fields, which are strong in a molecule or a molecular ion, would lower the index most along its bonds, and can halve the birefringence, though they hardly changed a carbonate's.", "The onsets rest on HSE06's gap, which is too narrow in such crystals, and leave out excitons, which lower a real edge and so take back much of that error, or reverse it. In our two tests, that gap lay 0.3 and 0.4 eV above the measured edge of absorption.", "The remaining notes are on the crystal's structure and ground state.", "In a crystal of molecules, the gap in r²SCAN+rVV10 was typically 35 to 45% narrower than by G₀W₀ in our tests."], "structure": {"cell": {"a": 7.529, "b": 9.038, "c": 10.824, "beta": 109.84}, "sites": [["C", "2a", 0.0313, -0.0046, 0.1356], ["C", "2a", 0.0548, 0.4906, 0.6291], ["C", "2a", 0.1037, 0.9464, 0.0274], ["C", "2a", 0.1263, 0.0611, 0.3748], ["C", "2a", 0.139, 0.4024, 0.8633], ["C", "2a", 0.1889, 0.9898, 0.2688], ["C", "2a", 0.1808, 0.4233, 0.7375], ["C", "2a", 0.3182, 0, 0.7876], ["C", "2a", 0.3407, 0.3996, 0.589], ["C", "2a", 0.3458, 0.3728, 0.7144], ["C", "2a", 0.3955, 0.7923, 0.662], ["C", "2a", 0.3797, 0.5068, 0.2662], ["C", "2a", 0.4765, 0.9106, 0.7666], ["H", "2a", 0.0087, 0.4572, 0.0685], ["H", "2a", 0.0164, 0.6103, 0.886], ["H", "2a", 0.105, 0.1805, 0.3564], ["H", "2a", 0.1036, 0.2855, 0.8708], ["H", "2a", 0.2192, 0.0203, 0.0275], ["H", "2a", 0.2346, 0.0512, 0.472], ["H", "2a", 0.2287, 0.8743, 0.2945], ["H", "2a", 0.2609, 0.7811, 0.0065], ["H", "2a", 0.2148, 0.9275, 0.8069], ["H", "2a", 0.2462, 0.0624, 0.698], ["H", "2a", 0.3137, 0.0454, 0.2613], ["H", "2a", 0.2622, 0.44, 0.2731], ["H", "2a", 0.3083, 0.7138, 0.6924], ["H", "2a", 0.306, 0.8444, 0.5711], ["H", "2a", 0.3221, 0.5941, 0.1941], ["H", "2a", 0.3705, 0.08, 0.8672], ["H", "2a", 0.3828, 0.5252, 0.9732], ["H", "2a", 0.4457, 0.3732, 0.545], ["H", "2a", 0.4482, 0.5588, 0.362], ["H", "2a", 0.4644, 0.3203, 0.7881], ["H", "2a", 0.5069, 0.7309, 0.6408], ["O", "2a", 0.1683, 0.7977, 0.0502], ["O", "2a", 0.4432, 0.7243, 0.9478], ["N", "2a", 0.3046, 0.4347, 0.98], ["S", "2a", 0.136, 0.4877, 0.4986], ["S", "2a", 0.3985, 0.3018, 0.0833]], "relaxed_in": "r²SCAN+rVV10", "starting_structure": "a measured one from the Crystallography Open Database"}, "values": {"refractive_index_at_long_wavelengths": 1.7, "electronic_permittivity": 2.88, "refractive_index_at_589_nm": 1.72, "refractive_index_at_589_nm_by_polarisation": {"along b": 1.66, "at 7° from a": 1.73, "nearly perpendicular to the ab plane": 1.78}, "birefringence_at_long_wavelengths": 0.105, "birefringence_at_589_nm": 0.118, "abbe_number": 37, "onset_of_direct_absorption_at_1_per_μm_eV": 5.09, "onset_above_band_gap_eV": 0.05, "onset_of_direct_absorption_at_10_per_μm_eV": 5.09, "direct_absorption_at_589_nm_per_μm": 0, "efficiency_of_an_ideal_solar_cell_0.5_μm_thick_by_direct_absorption_percent": 0.0}, "ground_state": {"method": "r²SCAN+rVV10", "program": "dft", "energy_above_hull_meV_per_atom": 146, "magnetic_order": "none"}, "notes_on_the_results": {"notes": ["Every transition is moved up by 0.84 eV, which makes the least direct gap 5.09 eV, as in HSE06. The band gap in HSE06 is 5.03 eV, and without phonons nothing is absorbed between the two.", "The transition across r²SCAN+rVV10's least direct gap, at Γ, is weak: its Kane energy 2|p|²/m is 0.75 eV, as a mean over polarisations. The first transition at that point whose mean Kane energy is 1 eV or more lies 1.10 eV higher. But absorption is strong just above that gap, so the transition across the least direct gap doesn't describe the edge.", "The polarisations' onsets lie close together: their spread, from where one reaches 1 per μm to where all do, is 0.04 eV.", "Up to 12 eV, the mean ε₂, smoothed by 0.1 eV, has peaks of 1.8 at 5.2 eV, 1.8 at 5.7 eV, 1.4 at 6.2 eV and 1.2 at 7.4 eV.", "The remaining notes are on the crystal's structure and ground state.", "Its volume ends 6% smaller than in the measured structure from which it began. The calculation leaves out thermal and zero-point expansion."]}, "run_times": {"this_property": ["HSE06 single point with band energies (78 atoms, 12 k-points, bands at 7 k-points): 1.7 min on 32 vCPUs (Intel Xeon).", "r²SCAN+rVV10 single point with independent-particle optics (78 atoms, 24 k-points, 278 bands, k·p interpolation between the k-points): 88 s on 16 vCPUs (Intel Xeon).", "r²SCAN+rVV10 single point with independent-particle optics (78 atoms, 24 k-points, 1 k-point for the optics, 113 empty bands): 69 s on 16 vCPUs (Intel Xeon).", "Together these used 96 vCPU-minutes."]}}